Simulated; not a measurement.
{"formula": "In8IrO8", "space_group": "Fm-3m", "property": "magnetic moments under pressure", "method": {"name": "r²SCAN, from cells of slightly less and more volume with the shape and atoms relaxed, at 0 K", "program": "dft", "known_error": "In our tests of r²SCAN on three strongly magnetic metals, the net moment's fall with pressure was within 12% of the measured one in two of them, but three times too small in YFe₂, and in 29 crystals whose d ln m/d ln V was 1 or more, another meta-GGA found no magnetic order in half, and typically differed by a factor of two in the rest."}, "notes": ["The values leave out spin–orbit coupling.", "The remaining notes are on the crystal's structure and ground state.", "Without a U, r²SCAN can turn an insulating oxide or halide with moments into a metal.", "r²SCAN can give a metal moments that are too large, or that the real one lacks, and can choose the wrong order."], "caution": "Some of these results are doubtful; see the notes after them.", "values": {"log_moment_slope_with_log_volume": 0.36, "hydrostatic_bulk_modulus_GPa": 133}, "structure": {"cell": {"a": 10.26}, "sites": [["In", "8c", 0.25, 0.25, 0.25], ["In", "24e", 0.2557, 0, 0], ["Ir", "4a", 0, 0, 0], ["O", "32f", 0.3662, 0.3662, 0.3662]], "relaxed_in": "r²SCAN", "starting_structure": "a guess, made by putting other elements into another crystal's structure, and relaxing or resizing it with learned potentials"}, "ground_state": {"method": "r²SCAN", "program": "dft", "energy_above_hull_meV_per_atom": 47, "magnetic_order": "ferromagnetic", "kind_of_order_is_decided_in_this_method": false}, "notes_on_the_results": {"notes": ["With 2% less and more volume (steps of 0.02 in ln V), and the shape and atoms relaxed, in the same magnetic order, the pressure changes by +2.78 and −2.53 GPa, which is a bulk modulus of 133 GPa.", "The integral of the spin density's size, which is 0.07 μB per atom, changes by −0.70% when squeezed and by +0.73% when stretched, so d ln m/d ln V is 0.36. The net moment doesn't change.", "Its elastic constants didn't settle whether the structure is mechanically stable, and these results are for it with its symmetry kept.", "The remaining notes are on the crystal's structure and ground state.", "The magnetic order is undecided, since no order with opposed spins was tried.", "The ground state's Fermi level lies less than 0.1 eV below a gap of about 1.0 eV, with 1 hole between them for every 17 atoms."]}, "run_times": {"this_property": ["r²SCAN relaxation in a fixed cell, 3 runs (17 atoms, 7×7×7 k-mesh, spin-polarised): from 9 s (1 step) to 16 s (3 steps) on 16 vCPUs (AMD EPYC), summing to 38 s."]}}